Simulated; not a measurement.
{"formula": "La4AuTeSe2", "space_group": "P2/m", "property": "magnetic ground state among collinear orders", "method": {"name": "r²SCAN+rVV10", "program": "dft", "known_error": "On metals with no moment on V to Ni or in an f shell in our tests, it told rightly whether a magnet has a net moment or is an antiferromagnet in 4 of 7, gave moments to 7 of 18 that have no magnetic order, and made weak magnets' moments several times too large. Its competing phases and elements may have used any of our builds. Put on one zero, their energies agreed within 0.13 meV per atom in nine of ten, but about one magnetic run in fifty ended in another state."}, "notes": ["The values with spin–orbit coupling rest on a further run, with no atom moved and the spins started along c. All the others leave it out.", "This is the lowest state found from seven collinear starts."], "caution": "Some of these results are doubtful; see the notes after them.", "values": {"magnetic_order": "ferromagnetic", "kind_of_order_is_decided_in_this_method": false, "net_moment_μB_per_formula_unit": 0.29, "magnetisation_T": 0.014, "spin_polarisation_at_fermi_level_percent": -6, "with_spin_orbit": {"net_spin_moment_μB_per_formula_unit": 0.46}, "without_it_on_the_same_k_points": {"net_spin_moment_μB_per_formula_unit": 0.54}}, "structure": {"cell": {"a": 7.682, "b": 4.314, "c": 7.67, "beta": 108.92}, "sites": [["La", "2m", 0.2398, 0, 0.7347], ["La", "2n", 0.241, 0.5, 0.2515], ["Au", "1a", 0, 0, 0], ["Te", "1e", 0.5, 0.5, 0], ["Se", "1f", 0, 0.5, 0.5], ["Se", "1g", 0.5, 0, 0.5]], "relaxed_in": "r²SCAN+rVV10", "starting_structure": "a calculated one from the Alexandria database"}, "ground_state": {"method": "r²SCAN+rVV10", "program": "dft", "energy_above_hull_meV_per_atom": 45}, "notes_on_the_results": {"notes": ["Its moments are too faint for the states to be ranked, so the kind of order isn't decided.", "The polarisation is averaged over about 0.1 eV, and is negative since it favours the minority spin.", "The pairs that Te or Se bridges at over 140° are La–Se–La at 6.11 Å (180°) and 6.26 Å (180°); and La–Te–La at 6.38 Å (180°). The moment lies between the atoms. DFT often gives a metal weak moments that the real one lacks, so this one's may not be real.", "Its states at the Fermi level have no value with spin–orbit coupling, since the ground state and the further runs with it and without it don't all have the same net moment, which may or may not be the coupling's doing."]}}